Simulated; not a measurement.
{"formula": "BaAg2GaSn", "space_group": "P4/nmm", "property": "Mössbauer parameters", "of": {"nucleus": "119Sn"}, "method": {"name": "r²SCAN", "program": "dft", "known_error": "In our tests its isomer shifts missed 27 measured ones by 0.12 mm/s on average, and its splittings were typically a quarter off, and too large for tin(II)."}, "notes": ["The parameters are for atoms at rest. Velocities are for the γ ray of 23.87 keV. The splitting has the sign of eQVzz, for the excited level's tabulated quadrupole moment Q of −132 mb (Stone, IAEA, INDC(NDS)-0833, 2021).", "The isomer shift is against CaSnO₃ or SnO₂, from the density at the nucleus by a straight line that is fitted to the measured shifts of 27 sites. How well it ranks similar crystals hasn't been tested.", "Spin–orbit coupling is left out, which can move the gradients at and beside Sn. In our tests it moved some heavy elements' by next to nothing, and Bi's in Bi₂Se₃ by over half."], "structure": {"origin_choice": 2, "cell": {"a": 4.78, "c": 10.973}, "sites": [["Ba", "2c", 0.25, 0.25, 0.2412], ["Ag", "2a", 0.75, 0.25, 0], ["Ag", "2c", 0.25, 0.25, 0.651], ["Ga", "2c", 0.25, 0.25, 0.8937], ["Sn", "2b", 0.75, 0.25, 0.5]], "relaxed_in": "r²SCAN", "starting_structure": "a calculated one from the Open Quantum Materials Database"}, "values": {"sites": {"Sn": {"isomer_shift_mm_per_s": 2.26, "quadrupole_splitting_mm_per_s": 1.55, "Vzz_1e21_V_per_m2": -18.7, "asymmetry": 0, "Vzz_axis": "along c"}}}, "ground_state": {"method": "r²SCAN", "program": "dft", "energy_above_hull_meV_per_atom": 65, "magnetic_order": "none"}, "notes_on_the_results": {"notes": ["By Löwdin's projections, Sn's valence shell holds 1.54 s and 2.83 p electrons, of which the p orbital along the axis of Vzz holds 1.13 electrons, and the two across it 0.85 each on average. These counts move charge from anions to cations, so they compare only between sites with like neighbours, and to about 0.03 electron. In our tests such counts followed large changes of a gradient, but not always those of about 10%. In a few test crystals an s electron was worth about +3.6 mm/s of shift, and a p electron −0.4."]}, "run_times": {"this_property": ["r²SCAN single point with electric field gradients (10 atoms, 1,568 k-points): 31 s on 16 vCPUs (Intel Xeon).", "r²SCAN single point with electric field gradients (10 atoms, 726 k-points): 53 s on 4 vCPUs (Intel Xeon).", "r²SCAN single point (10 atoms, 384 k-points): 51 s on 4 vCPUs (Intel Xeon).", "Together these used 15 vCPU-minutes."]}}